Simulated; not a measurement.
{"formula": "ZrSe5", "space_group": "Cmcm", "property": "plasma frequency and Fermi velocity", "method": {"name": "r²SCAN+rVV10", "program": "The DFT code and BoltzTraP2 26.3.1", "known_error": "In our tests on 28 metals, its plasma frequencies missed the measured ones by 13% in the median and were mostly too high, most of all in the magnets Fe and FeSn, at 1.7 and 2.6 times the measured."}, "caution": "Some of these results are doubtful; see the notes after them.", "values": {"plasma_frequency_eV": null, "rms_fermi_velocity_1e5_m_per_s": null, "resistivity_times_mean_free_path_1e-16_ohm_m2": null}, "structure": {"cell": {"a": 3.704, "b": 13.807, "c": 12.354}, "sites": [["Zr", "4c", 0, 0.1762, 0.25], ["Se", "4c", 0, 0.8221, 0.25], ["Se", "8f", 0, 0.2825, 0.0602], ["Se", "8f", 0, 0.441, 0.6541]], "relaxed_in": "r²SCAN+rVV10", "starting_structure": "a calculated one, made by putting other elements into a structure from the Materials Project or the Crystallography Open Database and relaxing it with the learned potential PET-OMat"}, "ground_state": {"method": "r²SCAN+rVV10", "program": "dft", "energy_above_hull_meV_per_atom": 37, "magnetic_order": "none"}, "notes_on_the_results": {"notes": ["BoltzTraP2 interpolated the bands from 2106 irreducible k-points. The sums over the Fermi surface are at 300 K, without spin–orbit coupling. The plasma frequency is Drude's, unscreened. All electrons are taken to have one mean free path λ, which isn't calculated. Correlations that make electrons heavier are left out. The figures below failed a check, so they are only a guide, and aren't given as values.", "The plasma frequency is 0.52 eV along a, 0.36 along c and 0.08 along b, with a root mean square of 0.37. The root-mean-square velocity is 5.48 × 10⁵ m/s.", "The resistivity times λ is 1200 × 10⁻¹⁶ Ω m² along a, 1900 along c and 31000 along b, with a harmonic mean of 2100. A product of over 999 isn't given as a value, since it is only rough, and the k-mesh's noise can make it far too low.", "With under 0.02 states per eV and atom at the Fermi level the sums are unsure, since the k-meshes may miss or misjudge such small pockets of carriers. The valence and conduction bands overlap by next to nothing, if at all, so the number of carriers depends strongly on the temperature.", "These figures aren't settled: between the two densest k-meshes that were used, the lowest, the middle and the highest plasma frequency differ by 0.01, 0.02 and 0.10 eV, and their root mean square by 14%.", "A plasma frequency under 0.2 eV may be mostly the k-mesh's noise.", "These figures fail our check of the slopes at some points, where the interpolated ones are about 27% too shallow.", "The remaining notes are on the crystal's structure and ground state.", "The ground state's bands, in r²SCAN+rVV10, touch or overlap only slightly, and that functional can close a real gap."]}, "run_times": {"this_property": ["r²SCAN+rVV10 single point with band energies, 10 runs (12 atoms, 80 k-points): from 16 s (bands at 54 k-points) to 85 s (bands at 1,053 k-points) on 16 vCPUs, summing to 7.5 min.", "BoltzTraP2, band interpolation and Boltzmann transport, 5 runs (12 atoms): from 2 s (2 bands, 54 irreducible k-points) to 20 s (3 bands, 2,106 irreducible k-points) on 4 vCPUs (Intel Xeon), summing to 31 s.", "Together these used 2.0 vCPU-hours."]}}